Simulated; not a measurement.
{"formula": "Ba2SrUO6", "space_group": "P2_1/c", "property": "refractive index and optical absorption", "method": {"name": "r²SCAN with spin–orbit coupling, by independent particles, with the shift that would give HSE06's gap without the coupling, and without excitons, local fields or phonons", "program": "dft", "known_error": "In our tests it missed 15 measured gaps of compounds of Tl, Pb or Bi by 0.4 eV on average, mostly too low, and eight refractive indices were 4% too high."}, "notes": ["Each transition is smeared by 0.1 eV, which limits how well an onset is placed.", "The remaining notes are on the crystal's structure and ground state.", "Where empty 5f levels set the gap, that in r²SCAN can be far narrower than a hybrid functional's, and we haven't tested it against measurement.", "With spin–orbit coupling a gap in r²SCAN is usually too narrow, so it needn't be nearer the real one than the gap without."], "caution": "Some of these results are doubtful; see the notes after them.", "values": {"refractive_index_at_long_wavelengths": 1.92, "electronic_permittivity": 3.69, "refractive_index_at_589_nm": 1.96, "refractive_index_at_589_nm_by_polarisation": {"at 48° from c": 1.95, "along b": 1.95, "at 13° from a": 1.97}, "birefringence_at_long_wavelengths": 0.017, "birefringence_at_589_nm": 0.018, "abbe_number": 36, "onset_of_direct_absorption_at_1_per_μm_eV": 4.47, "onset_above_band_gap_eV": 0.64, "onset_of_direct_absorption_at_10_per_μm_eV": 5.47, "direct_absorption_at_589_nm_per_μm": 0, "efficiency_of_an_ideal_solar_cell_0.5_μm_thick_by_direct_absorption_percent": 0.0}, "structure": {"cell": {"a": 6.254, "b": 6.301, "c": 10.81, "beta": 125.09}, "sites": [["Ba", "4e", 0.2578, 0.0336, 0.7491], ["Sr", "2a", 0, 0, 0], ["U", "2d", 0.5, 0, 0.5], ["O", "4e", 0.1845, 0.0302, 0.2732], ["O", "4e", 0.2782, 0.6914, 0.043], ["O", "4e", 0.3634, 0.2343, 0.0524]], "relaxed_in": "r²SCAN", "starting_structure": "a calculated one from the Materials Project"}, "ground_state": {"method": "r²SCAN", "program": "dft", "energy_above_hull_meV_per_atom": 0, "magnetic_order": "none"}, "notes_on_the_results": {"notes": ["Every transition is moved up by 1.67 eV, which without the coupling would make the least direct gap 4.20 eV, as in HSE06. The coupling narrows r²SCAN's least direct gap by 0.34 eV, to 2.19 eV, which the shift makes 3.86 eV. It narrows r²SCAN's band gap by 0.33 eV, and the same change turns the 4.17 eV in HSE06 into 3.83 eV.", "Direct absorption that is under 1 per μm, but can still matter in a thick piece, begins at the least direct gap of 3.86 eV.", "Some polarisation reaches 1 per μm at 4.02 eV, but from 4.25 to 4.45 eV none does, and only at 4.49 eV do they all. The first polarisation lies at 11° from a and the last at 13° from a, 25° apart. In between, the strongest absorption falls back to 0.35 per μm, at 4.38 eV.", "Up to 11 eV, the mean ε₂, smoothed, has peaks of 3.2 at 5.8 eV, 2.4 at 7.0 eV, 5.1 at 8.0 eV and 6.0 at 9.3 eV.", "Without the coupling, by the same functional and shift, absorption would reach 1 per μm at 4.78 eV, which is 0.61 eV above its band gap of 4.17 eV; the spread between polarisations would be 0.23 eV; the index at 589 nm would be 1.96; the Abbe number would be 36.0; a film's efficiency would be 0.0%.", "With an empty 5f shell, the real absorption can begin far under HSE06's gap. UO₃'s begins about 1 eV under it (Wei et al., Chem. Sci. 16, 6744, 2025), and uranyl salts absorb from 2.5 eV (Skrodzki et al., Sci. Rep. 8, 11629, 2018), though our HSE06 gives UO₂F₂ a gap of 5.0 eV. r²SCAN misplaces the f levels of uranium, so the transitions from or to them are unreliable.", "A weaker band lies below the main absorption, and the onset at 1 per μm may be either's."]}, "run_times": {"this_property": ["r²SCAN single point (20 atoms, 36 k-points): 40 s on 4 vCPUs (AMD EPYC 7R43).", "HSE06 single point with band energies (20 atoms, 36 k-points, bands at 7 k-points): 1.7 min on 16 vCPUs (AMD EPYC 9R05).", "r²SCAN+SOC single point with band energies (20 atoms, 36 k-points, with a search for the band edges over many further k-points): 9.9 min on 16 vCPUs (Intel Xeon).", "r²SCAN+SOC single point with independent-particle optics (20 atoms, 96 k-points, 768-point k-mesh for the optics, 248 empty bands): 53 min on 32 vCPUs (AMD EPYC).", "r²SCAN single point with independent-particle optics (20 atoms, 96 k-points, 768-point k-mesh for the optics, 124 empty bands): 3.4 min on 16 vCPUs (AMD EPYC).", "r²SCAN single point with independent-particle optics (20 atoms, 60 k-points, 124 empty bands): 14 min on 4 vCPUs (AMD EPYC).", "Together these used 33 vCPU-hours."]}}